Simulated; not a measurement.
{"formula": "Cs3Mn2Cl2F5", "space_group": "I4/mmm", "property": "band gap", "method": {"name": "HSE06, without phonons or spin–orbit coupling", "program": "dft"}, "notes": ["Whether the gap is direct is judged in the zone of the magnetic cell, which is twice as large as the crystal's primitive cell and folds its bands.", "Excitations within a partly filled d shell can absorb light far below this gap.", "The remaining notes are on the crystal's structure and ground state.", "r²SCAN+U can choose the wrong magnetic order, or give one to a crystal that really has none."], "structure": {"cell": {"a": 4.556, "c": 24.815}, "sites": [["Cs", "2a", 0, 0, 0], ["Cs", "4e", 0, 0, 0.1689], ["Mn", "4e", 0, 0, 0.4159], ["Cl", "4e", 0, 0, 0.3147], ["F", "2b", 0, 0, 0.5], ["F", "8g", 0, 0.5, 0.0833]], "relaxed_in": "r²SCAN+U (U = 1.7 eV on Mn)", "starting_structure": "a calculated one from the Alexandria database"}, "values": {"band_gap_eV": 5.81, "gap_type": "indirect", "least_direct_gap_eV": 5.88, "sizes_of_the_largest_moments_within_atomic_spheres_μB": {"Mn": 4.24}}, "ground_state": {"method": "r²SCAN+U", "program": "dft", "energy_above_hull_meV_per_atom": 54, "band_gap_eV": 4.91, "magnetic_order": "antiferromagnetic"}, "notes_on_the_results": {"on_the_method": {"known_error": "We have no test on such salts of divalent manganese, and in our tests on ten ionic halides without moments, to which it gave 4 to 6 eV, HSE06 was 1.1 to 2.6 eV narrower than the measured band gap."}}, "run_times": {"this_property": ["HSE06 single point with band energies (24 atoms, 15 k-points, bands at 7 k-points, spin-polarised): 20 s on 16 vCPUs (AMD EPYC)."]}}